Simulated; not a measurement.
{"formula": "CoVAsO6", "space_group": "P-31c", "property": "band gap", "method": {"name": "HSE06, without phonons or spin–orbit coupling", "program": "dft", "known_error": "In our tests on 44 magnetic insulators of 3d metals, HSE06 missed the measured gap, mostly an edge of absorption, by 0.7 eV on average, and was usually too wide."}, "notes": ["The remaining notes are on the crystal's structure and ground state.", "r²SCAN+U can choose the wrong magnetic order, or give one to a crystal that really has none."], "structure": {"cell": {"a": 4.847, "c": 8.873}, "sites": [["Co", "2b", 0, 0, 0], ["V", "2c", "1/3", "2/3", 0.25], ["As", "2d", "2/3", "1/3", 0.25], ["O", "12i", 0.0071, 0.3657, 0.6365]], "relaxed_in": "r²SCAN+U (U = 2.3 eV on Co and 1 eV on V)", "starting_structure": "a calculated one from the Alexandria database"}, "values": {"band_gap_eV": 2.19, "gap_type": "indirect", "valence_top_at": "M", "conduction_bottom_at": "Γ", "least_direct_gap_eV": 2.27, "least_direct_gap_at": "Γ", "sizes_of_the_largest_moments_within_atomic_spheres_μB": {"Co": 2.67}}, "ground_state": {"method": "r²SCAN+U", "program": "dft", "energy_above_hull_meV_per_atom": 72, "band_gap_eV": 1.43, "magnetic_order": "antiferromagnetic"}, "run_times": {"this_property": ["HSE06 single point with band energies (18 atoms, 48 k-points, bands at 4 k-points, spin-polarised): 68 s on 16 vCPUs (AMD EPYC)."]}}